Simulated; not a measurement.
{"property": "capture of carriers at a defect's level", "host": "α-quartz SiO₂", "formula": "SiO2", "space_group": "P3_221", "defect": "Hf on a site of Si next to an interstitial Li", "symbol": "Hf_Si–Li_i", "level": "(+1/0)", "series": ["Capture at the levels of Hf_Si–Li_i in α-quartz SiO₂", "Capture at the (+1/0) level of Hf_Si in α-quartz SiO₂, alone and with a neighbouring defect", "Capture at the (+1/0) level of Li_i in α-quartz SiO₂, alone and with a neighbouring defect"], "method": "Every value is calculated by DFT, and not measured, in our plane-wave PAW DFT code. Each is under its method's name: the screened hybrid HSE06; DD-r²SCAN, which is r²SCAN with a share of 1/ε∞ = 0.417 of unscreened exact exchange; the middle-range hybrid HISS; or plain r²SCAN, whose gap is too narrow. The cell has 144 sites, on r²SCAN's lattice, with one mean-value k-point and smooth cutoffs centred on 510 eV (HSE06 and HISS) and 540 eV (DD-r²SCAN and r²SCAN). Each charge's start came from a search of many sites, shapes and spins in r²SCAN and HSE06, on an earlier build. HSE06 relaxed those starts. To find two states that a downhill path joins, one charge's structure is then given the other charge and relaxed. Each method relaxed both states at those spins, and followed each along the line through the minima, with closed shells kept unpolarised. Lower electronic states were searched for at both minima's structures, and not at the other points. The points take a looser SCF tolerance than the default, which moved a test's energy by under 0.2 meV. Where the carrier leaves its orbital on the defect, the difference of the two curves is extended as a straight line. Levels have Kumagai and Oba's correction (Phys. Rev. B 89, 195205), and count from that method's own band edges. The ions beyond the cell are added, as a second vibration that a point charge displaces, to the relaxation energies, Huang–Rhys factors, light, barriers and cross-sections. Cross-sections follow Alkauskas, Yan and Van de Walle (Phys. Rev. B 90, 075202), on each method's anharmonic curves. All take HSE06's electron–phonon coupling with the bands within 26 meV of the edge, uncorrected for the cell's charge, and a point charge's Sommerfeld factor at HSE06's harmonic mean mass. That analysis is by our own code. There is no spin–orbit coupling, dispersion term, vibrational entropy or narrowing of the gap by vibrations.", "lab_check": {"result": "This kind missed most of the marks that were set before it was compared with measurements. Only its levels passed. The figures are HSE06's, mostly for Si, Ge and GaN, and no gate oxide or silicon nitride was checked.", "levels": "Passed in HSE06 and DD-r²SCAN, and missed in the other two. 55 of 57 were found, and missed by 0.13 eV on average (10% of the gap), and by up to 0.67. DD-r²SCAN's missed by 0.13, HISS's by 0.18 and r²SCAN's by 0.28. Differences within a host missed by 0.14 eV, which is 90% of their mean size, though those over 0.2 eV had the right sign in 93% of pairs. The only three in oxides (Ga₂O₃ and ZnO) were all about 0.4 eV too shallow (34 to 71% of their depth). HSE06's gaps of GaN and AlN are 8% too narrow, and the other hybrids' 5 to 16% too wide. Oxides' gaps may be further off.", "relaxation_energies": "Missed. 20 were too large by 0.17 eV on average (53% of the measured mean), as an offset and not a factor, and the other hybrids' were larger still. In GaN about 0.07 eV of that comes from how the measured ones are defined. Changes within a host were good to 28%, and those over 0.1 eV had the right sign in 96% of pairs. Ten phonon energies were 37% too low, largely as they leave out the ions beyond the cell.", "light": "Missed. All 16 energies were too low, by 0.45 eV on average (17%; DD-r²SCAN's missed by 12% and HISS's by 11%) and by up to 1.3 in ZnO, though changes over 0.2 eV within a host all had the right sign. Ten widths in GaN were within 11% on average, but their order was unreliable.", "cross_sections": "Missed badly. 30 of 44 got a value. The 16 that release under three times their relaxation energy were off by a median factor of 10, and by up to 10⁵. The other 14 were off by a median factor of about 6,000, and by up to 10¹⁰ or more, nearly all too low, as were all 7 at attractive centres.", "barriers": "Missed. The cross-sections' own had a value for only 11, which missed by 0.02 eV on average, or as much as their size. Of the 16 classical barriers on the curves, 8 were under 0.1 eV, and the rest were 0.12 to 2.3 eV. So a high barrier or a small cross-section here doesn't show that the real capture is slow."}, "known_error": "A random sample, of 69 levels of 25 defects, was repeated in HSE06 in a cell about twice as large, at one k-point. In gaps over 2 eV the levels moved by 0.3% of the gap on average, the relaxation energies by 1.5% of their mean and the barriers by 5% of theirs. In narrower gaps those were 1.3%, 7% and 27%, the last mostly in a few cases. Cross-sections typically moved under twofold, but at worst by over 10⁵ (in Ge). By the later, fuller set of those repeats, about one in nine distances between the minima, and one in seven Huang–Rhys factors, moved by 10% or more. Searching 26 crossings in all coordinates changed their barriers by about 20% of their mean, and lowered 5 by over 0.1 eV. In a small cell, VASP's HSE06 repeated 172 sums of the two relaxation energies to 0.3% of their mean in the wider gaps, and to 0.5% in the narrower. In one more it ended in another electronic state, and was 55% higher. A barrier that rests on an extended curve is rough. Searching 61 defects again, with three times the random moves, found a lower state at 7 of their 183 stable charges (4%).", "definitions": "Q is the mass-weighted distance along the straight line from the higher charge's minimum (x = 0) to the lower's (x = 1). A charge's relaxation energy is its energy at the other's structure above its own minimum. Its phonon energy is from the cell's curvature along Q about that minimum, and its Huang–Rhys factor counts the phonons in its relaxation. A barrier on the curves is the least classical energy at which the two states meet, with the carrier at its band's edge. Tunnelling or a crossing off the line can make a real activation energy far lower, and a repulsive centre's field adds to it. Marcus's is (released − λ)²/4λ, for the mean relaxation energy λ, where the two are within twofold. A capture is inverted if it releases more than the final charge's relaxation energy. Light's energies are vertical ones, between the level and that band's edge. They're given where they lie in the gap and both charges keep the carrier on the defect, and don't show that it glows. A width is at half height, for a Gaussian. It takes one vibration along the line for all those in the cell, and so is narrower than they would give wherever soft and stiff ones both take part. A cross-section is for direct capture by many phonons alone, into one final structure, and is the coefficient over √(3kT/m), with the density-of-states mass. It leaves out capture through excited or hydrogen-like states, other vibrations, Auger capture and light, so a real one can be far larger. The carrier is taken to be in its band, though many oxides trap holes by themselves. A host's atom between the sites, with an empty site beside it, has sometimes just swung aside by about 1 Å, with its bonds whole. A small v is a vacancy.", "notes_with_values_in_HSE06_unless_they_name_another_method": ["Some of these results are doubtful; see the notes after them."], "band_gap_eV": {"HSE06": 7.82, "DD-r²SCAN": 10.58, "HISS": 8.97, "r²SCAN": 6.61}, "level_above_valence_band_eV": {"HSE06": 6.48, "DD-r²SCAN": 8.05, "HISS": 7.17, "r²SCAN": 5.55}, "distance_between_the_minima_u½Å": {"HSE06": 3.8, "DD-r²SCAN": 4.13, "HISS": 3.93, "r²SCAN": 3.83}, "longest_move_of_an_atom_Å": {"HSE06": 0.31, "DD-r²SCAN": 0.31, "HISS": 0.3, "r²SCAN": 0.32}, "part_of_each_relaxation_energy_from_ions_beyond_the_cell_eV": 0.33, "states": [{"charge": 1, "net_spin_μB": 0, "structure_in_HSE06": "One Li lies between the sites, with 4 O at 1.96 to 1.98 Å and 1 Si at 2.58 Å. One Hf lies 0.35 Å from a 4-fold site of Si, with 4 O at 1.90 to 1.96 Å. Those two atoms are 2.83 Å apart.", "relaxation_energy_eV": {"HSE06": 1.39, "DD-r²SCAN": 1.51, "HISS": 1.46, "r²SCAN": 1.38}, "phonon_energy_meV": {"HSE06": 25, "DD-r²SCAN": 24, "HISS": 25, "r²SCAN": 25}, "Huang_Rhys_factor": {"HSE06": 45.0, "DD-r²SCAN": 51.0, "HISS": 48.0, "r²SCAN": 45.0}}, {"charge": 0, "net_spin_μB": 1, "structure_in_HSE06": "One Li lies between the sites, with 4 O at 1.82 to 1.98 Å and 1 Si at 2.57 Å. One Hf lies 0.39 Å from a 4-fold site of Si, with 4 O at 1.94 to 2.05 Å. Those two atoms are 2.90 Å apart.", "relaxation_is_a_rough_one_from_an_extended_curve_in": "HSE06 and r²SCAN", "relaxation_energy_eV": {"HSE06": 1.26, "DD-r²SCAN": 1.49, "HISS": 1.4, "r²SCAN": 1.14}, "phonon_energy_meV": {"HSE06": 26, "DD-r²SCAN": 26, "HISS": 26, "r²SCAN": 25}, "Huang_Rhys_factor": {"HSE06": 39.0, "DD-r²SCAN": 48.0, "HISS": 43.0, "r²SCAN": 34.0}}], "electron_capture": {"reaction": "Hf_Si–Li_i(+1) + e⁻ → Hf_Si–Li_i(0)", "centre": "attractive", "energy_released_eV": {"HSE06": 1.35, "DD-r²SCAN": 2.53, "HISS": 1.8, "r²SCAN": 1.06}, "barrier_rests_on_an_extended_curve_in": "HSE06, DD-r²SCAN, HISS and r²SCAN", "barrier_on_the_curves_eV": {"HSE06": 0.0, "HISS": 0.04, "r²SCAN": 0.0}, "Marcus's_barrier_eV": {"HSE06": 0.0, "DD-r²SCAN": 0.18, "HISS": 0.02, "r²SCAN": 0.01}, "emitted_light_eV": {"DD-r²SCAN": 1.04, "HISS": 0.41}, "its_width_at_0_K_eV": {"DD-r²SCAN": 0.58}, "absorbed_light_that_frees_the_carrier_eV": {"HSE06": 2.74, "DD-r²SCAN": 4.05, "HISS": 3.26, "r²SCAN": 2.43}, "doubts_on_the_cross_section": "A value over 8.7e-14 cm² passes what s-wave scattering allows at 300 K, so it only shows that the capture is very fast.", "direct_multiphonon_cross_section_at_300_K_cm²": {"HSE06": 4.2e-12, "DD-r²SCAN": 3.2e-14, "HISS": 1.8e-12, "r²SCAN": 4.5e-12}, "its_range_among_the_hybrids_in_decades": 2.1, "in_HSE06": {"coupling_eV_per_u½Å": 0.089, "coupling_taken_at": "Hf_Si–Li_i(0)", "Sommerfeld_factor_at_300_K": 25.0, "coefficient_at_300_K_cm³_per_s": 7e-05, "cross_section_cm²": {"150 K": 8.9e-12, "450 K": 2.6e-12}, "its_activation_energy_near_300_K_eV": -0.03}}, "hole_capture": {"reaction": "Hf_Si–Li_i(0) + h⁺ → Hf_Si–Li_i(+1)", "centre": "neutral", "energy_released_eV": {"HSE06": 6.48, "DD-r²SCAN": 8.05, "HISS": 7.17, "r²SCAN": 5.55}, "barrier_on_the_curves_eV": {"HSE06": "over 2.5", "DD-r²SCAN": "over 2.5", "HISS": "over 2.5", "r²SCAN": "over 2.5"}, "Marcus's_barrier_eV": {"HSE06": "over 2.5", "DD-r²SCAN": "over 2.5", "HISS": "over 2.5", "r²SCAN": "over 2.5"}, "emitted_light_eV": {"HSE06": 5.09, "DD-r²SCAN": 6.53, "HISS": 5.71, "r²SCAN": 4.17}, "its_width_at_0_K_eV": {"HSE06": 0.61, "DD-r²SCAN": 0.61, "HISS": 0.61, "r²SCAN": 0.6}, "absorbed_light_that_frees_the_carrier_eV": {"DD-r²SCAN": 9.54, "HISS": 8.57}, "doubts_on_the_cross_section": "In HSE06 the capture releases over three times its relaxation energy, where one vibration gives far too little, and other routes usually take over.", "direct_multiphonon_cross_section_at_300_K_cm²": {"HSE06": "under 1e-24", "DD-r²SCAN": "under 1e-24", "HISS": "under 1e-24", "r²SCAN": "under 1e-24"}, "in_HSE06": {"coupling_eV_per_u½Å": 0.02, "coupling_taken_at": "Hf_Si–Li_i(0)", "Sommerfeld_factor_at_300_K": 1.0}}, "agreement_between_methods": {"the_level_lies": {"in the gap's upper half": "HSE06, DD-r²SCAN, HISS and r²SCAN"}, "the_lower_barrier_on_the_curves_is": {"the electron's": "HSE06, DD-r²SCAN, HISS and r²SCAN"}, "the_electron's_capture_is": {"inverted": "HSE06, DD-r²SCAN and HISS", "not inverted": "r²SCAN"}, "the_hole's_capture_is": {"inverted": "HSE06, DD-r²SCAN, HISS and r²SCAN"}, "range_of_λ_among_the_hybrids_as_percent_of_its_mean": 12}, "atoms_in_HSE06": {"orbital_that_takes_the_carrier": "By Löwdin's projections at x = 0.5 and one k-point, which can make like atoms differ, it has 75% on Hf1 (mostly d), and 2% on the half of the atoms that is furthest from the defect.", "bonds_and_near_distances_that_change_most_Å_from_+1_to_0": ["O3–Li1 1.978 → 1.816", "O4–Li1 1.970 → 1.818", "O3–Hf1 1.958 → 2.055", "O4–Hf1 1.961 → 2.053", "O1–Hf1 1.898 → 1.943", "O2–Hf1 1.899 → 1.944"], "columns": "atom | place at x = 0, in Å from the defect's middle | move to x = 1, in Å | moments at x = 0 and 1, in μB | Bader charges likewise", "nearest_atoms": ["Li1 | 1.41 0.01 -0.01 | 0.04 0.00 0.02 | 0.00 0.01 | 0.90 0.89", "Hf1 | -1.41 -0.01 0.01 | -0.04 0.00 -0.01 | 0.00 0.67 | 2.73 2.23", "O1 | -2.42 1.38 0.82 | -0.03 0.18 -0.25 | 0.00 0.02 | -1.49 -1.55", "O2 | -2.46 -1.37 -0.81 | -0.04 -0.18 0.24 | 0.00 0.02 | -1.49 -1.55", "O3 | -0.02 0.69 -1.18 | 0.19 0.08 0.17 | 0.00 0.04 | -1.53 -1.60", "O4 | 0.00 -0.71 1.17 | 0.15 -0.08 -0.16 | 0.00 0.04 | -1.54 -1.60", "O5 | 2.94 -1.05 -0.64 | 0.04 0.01 -0.03 | 0.00 0.00 | -1.69 -1.69", "O6 | 2.94 1.07 0.65 | 0.06 0.01 -0.02 | 0.00 0.00 | -1.69 -1.69"]}, "curves_in_HSE06": {"columns": "x | Q in u½Å | the cell's energy in eV above its own minimum, of Hf_Si–Li_i(+1) | of Hf_Si–Li_i(0). Brackets mark a point that the curve leaves out, as one charge's electrons are changing their state there or before it, and a dash one that wasn't obtained.", "points": ["-1.49 | -5.65 | 2.617 | –", "-1.11 | -4.22 | 1.413 | –", "-0.74 | -2.81 | 0.609 | (1.699)", "-0.36 | -1.38 | 0.144 | (1.213)", "0.00 | 0.00 | 0.000 | (0.856)", "0.25 | 0.95 | 0.066 | 0.555", "0.50 | 1.90 | 0.265 | 0.268", "0.75 | 2.85 | 0.594 | 0.070", "1.00 | 3.80 | 1.056 | 0.000", "1.36 | 5.15 | 1.951 | 0.153", "1.70 | 6.46 | 3.089 | 0.610", "2.05 | 7.79 | 4.537 | 1.409", "2.41 | 9.16 | 6.359 | 2.608"]}, "host_crystal": {"primitive_cell_Å": ["4.9192 0.0000 0.0000", "-2.4596 4.2602 0.0000", "0.0000 0.0000 5.4160"], "supercell_matrix": [[-2, 1, 0], [-2, -3, 0], [2, 1, 2]], "nearest_image_Å": 13, "means_over_directions_in_r²SCAN": {"optical_permittivity": 2.4, "static_permittivity": 4.5, "mean_longitudinal_optical_phonon_meV": 124}, "masses_of_one_band_and_valley_in_HSE06": {"electron": {"density_of_states": 0.49, "harmonic_mean": 0.49}, "hole": {"density_of_states": 4.2, "harmonic_mean": 3.0}}}, "notes_on_the_results": {"notes_with_values_in_HSE06_unless_they_name_another_method": ["Hf_Si–Li_i(0) is never the lowest charge (a negative U), by at least 0.25 eV: +1 and -1 are equal at 6.23 eV from the valence band's edge.", "A level that involves a strongly relaxed state can depend on the cell. "]}, "run_times": ["HSE06 relaxation and search for lower electronic states in our DFT code, 3 runs (145 atoms): 22 to 37 s each on one H100.", "HSE06 in our DFT code: both charges' relaxations, the points of both curves, and the searches for lower electronic states (145 atoms): 148 s on one H100.", "HSE06 relaxation of the perfect supercell, and band edges in the primitive cell, in our DFT code (144 atoms): 15 s on one H200.", "HSE06 electron–phonon couplings with the band edges in our DFT code (145 atoms): 117 s on one H100.", "DD-r²SCAN in our DFT code: both charges' relaxations, the points of both curves, and the searches for lower electronic states (145 atoms): 214 s on one H100.", "DD-r²SCAN relaxation of the perfect supercell, and band edges in the primitive cell, in our DFT code (144 atoms): 14 s on one H200.", "HISS in our DFT code: both charges' relaxations, the points of both curves, and the searches for lower electronic states (145 atoms): 183 s on one H100.", "HISS relaxation of the perfect supercell, and band edges in the primitive cell, in our DFT code (144 atoms): 24 s on one H200.", "r²SCAN in our DFT code: both charges' relaxations, the points of both curves, and the searches for lower electronic states (145 atoms): 624 s on 32 vCPUs (AMD EPYC 9755).", "r²SCAN relaxation of the perfect supercell, and band edges in the primitive cell, in our DFT code (144 atoms): 10 s on 32 vCPUs (AMD EPYC)."]}